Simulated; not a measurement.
{"formula": "Y3Co2B2N3", "space_group": "I4/mmm", "property": "optical response and colour of a metal", "method": {"name": "r²SCAN", "program": "dft", "known_error": "In our tests on 21 metals, its reflectance near 633 nm missed the measured one by 4 percentage points in the median, but by 19 to 28 in copper, TiN and AuAl₂, and in an earlier test by 38 in VN."}, "notes": ["The spectrum is that of independent particles, without local fields or spin–orbit coupling. The free electrons' damping isn't calculated, but taken as 0.1 eV. The transitions between bands are smeared by 0.1 eV, and their lifetimes, which would smooth peaks and dips, are left out.", "A reflectance is a flat surface's at normal incidence, and the colour is that of its mirror reflection in daylight. They and ε are means over polarisations. The film is free-standing and has that mean ε, and the sunlight is AM1.5G. The sphere is far smaller than the wavelength, and a value for a range is a mean over photon energy.", "These are the figures of the magnetic order that is given, and can change much with that order. The plasma energy and colour can be far off if the moments are false.", "The lowest plasmon is taken as the first energy at which ε₁ rises through zero with an ε₂ under 2, or under 5 if that zero is sharp. The strongest peak of energy loss can lie far higher. Over 8 eV ε₁ often grazes zero, so the plasmon can be many eV wide, and another zero could have counted. Its energy hasn't been tested against measurement."], "caution": "The crystal's structure or ground state is in some doubt; see the notes after the results.", "values": {"unscreened_plasma_energy_of_free_electrons_eV": 2.47, "least_unscreened_plasma_energy_over_polarisations_eV": 1.94, "polarisation_of_plasmon_and_onset": "across c", "lowest_plasmon_eV": 13.04, "interband_onset_eV": null, "reflectance_percent": {"450 nm": 35, "550 nm": 36, "633 nm": 37, "650 nm": 37}, "permittivity_at_633_nm": {"ε1": 6.0, "ε2": 9.8}, "interband_ε2": {"0.5 eV": 9.9, "0.75 eV": 12, "1 eV": 21, "1.25 eV": 18, "1.5 eV": 9.9, "2 eV": 9.8, "3 eV": 8.4, "5 eV": 4.8}, "colour_CIELAB": {"L*": 67, "a*": 0, "b*": 3, "C*": 3}, "sunlight_absorbed_by_an_opaque_piece_percent": 59, "daylight_through_a_10_nm_film_percent": 41, "width_of_hyperbolic_range_eV": 0.0, "absorption_of_a_small_sphere_in_water_um2_per_um3": {"400 to 700 nm": 17, "700 to 1350 nm": 7.1}, "mean_interband_ε2_from_800_to_2500_nm": 15}, "structure": {"cell": {"a": 3.458, "c": 19.902}, "sites": [["Y", "2a", 0, 0, 0], ["Y", "4e", 0, 0, 0.3758], ["Co", "4d", 0, 0.5, 0.25], ["B", "4e", 0, 0, 0.1939], ["N", "2b", 0, 0, 0.5], ["N", "4e", 0, 0, 0.118]], "relaxed_in": "r²SCAN", "starting_structure": "a calculated one from the Alexandria database"}, "ground_state": {"method": "r²SCAN", "program": "dft", "energy_above_hull_meV_per_atom": 0, "magnetic_order": "ferromagnetic", "kind_of_order_is_decided_in_this_method": false}, "notes_on_the_results": {"notes": ["The free electrons' plasma energy is 2.47 eV (2.7 across c and 1.9 along c). The plasmon is given for light polarised across c, where the crystal conducts best. That polarisation's ε₁ first rises through zero at 0.48 eV, but with an ε₂ of 19 that is too damped to count as a plasmon. The lowest zero that is sharp, or has little loss, is the plasmon at 13.04 eV.", "Up to 8 eV, the mean ε₂ of the transitions between bands has local peaks of 26 at 1.1 eV and 7.0 at 7.0 eV. For light polarised across c, the ε₂ of the transitions between bands is already over 1 at 0.3 eV, the lowest energy that is looked at, so no onset is given. A clear window, in which it stays under 1 just above the plasmon, is looked for only where the plasmon lies under 5 eV.", "Between 0.5 and 5 eV, a small sphere of it in water absorbs with its most prominent peak at 4.72 eV, where its cross-section for each volume is 41 μm² per μm³ and ε is 0.46 + 5.3i for the polarisation that absorbs most. The sphere's plasmon needs ε₁ near −3.5 and a small ε₂.", "From 1.15 eV to 1.53 eV, ε₁ is negative for one polarisation and positive for another, and that is the widest of several such stretches. But to count as hyperbolic it has to be larger in size than ε₂ in both, and no such range is 0.05 eV wide. Within that stretch it comes nearest at 1.32 eV, where ε is −8.0 + 17i across c and 16 + 8.9i along c.", "The remaining notes are on the crystal's structure and ground state.", "The magnetic order is undecided, since the lowest states are too close to rank with confidence. DFT often gives a metal weak moments that the real one lacks, so this one's may not be real."]}, "run_times": {"this_property": ["r²SCAN single point with independent-particle optics (10 atoms, 800 k-points, 64 empty bands, k·p interpolation between the k-points, spin-polarised): 16 min on 16 vCPUs (AMD EPYC)."]}}